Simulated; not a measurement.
{"formula": "CsPb(CO3)F", "space_group": "P-6m2", "property": "Seebeck coefficient against doping and temperature", "of": {"carriers": "holes"}, "method": {"name": "Boltzmann equation at a constant relaxation time, on HSE06's bands with spin–orbit coupling, as our own script fitted them to its levels and r²SCAN's", "program": "The DFT code and BoltzTraP2 26.3.1", "known_error": "In our only tests with gaps over 1 eV in r²SCAN, on three oxides and TiCoSb, whose gaps reach 2.2 eV, it fell short of all 14 measured coefficients, typically by a third."}, "notes": ["BoltzTraP2 interpolated the bands from 97 k-points that symmetry leaves distinct, and misses further points near the edges by about 1 meV.", "Each mass is that of one parabolic band with as many holes and the same conductivity or Seebeck coefficient.", "The values without an axis are for grains of all orientations side by side.", "While one sign of carrier conducts, the coefficient depends on how the relaxation time changes with energy, and not on its length. The second set of values has scattering in proportion to the density of states, which in doped crystals missed measurements by more, nearly always falling short, and sometimes had the wrong sign.", "Doping only moves the Fermi level in the static crystal's bands, which is crude at 10²¹ per cm³. Phonon drag and polarons are left out, and whether the crystal can be so doped or so heated isn't calculated.", "The remaining notes are on the crystal's structure and ground state.", "The gap in r²SCAN is typically 20 to 30% too narrow, by our tests.", "With spin–orbit coupling a gap in r²SCAN is usually too narrow, so it needn't be nearer the real one than the gap without."], "structure": {"cell": {"a": 5.414, "c": 4.985}, "sites": [["Cs", "1a", 0, 0, 0], ["Pb", "1d", "1/3", "2/3", 0.5], ["C", "1f", "2/3", "1/3", 0.5], ["O", "3k", 0.8041, 0.1959, 0.5], ["F", "1c", "1/3", "2/3", 0]], "relaxed_in": "r²SCAN", "starting_structure": "a measured one from the Crystallography Open Database"}, "values": {"net_doping_per_cm3": [1e+18, 1e+19, 1e+20, 1e+21], "seebeck_coefficient_microvolt_per_K": {"300 K": [526, 330, 153, 41], "600 K": [625, 428, 236, 78], "900 K": [677, 479, 284, 106]}, "seebeck_coefficient_with_scattering_by_density_of_states_microvolt_per_K": {"300 K": [457, 265, 103, 33], "600 K": [562, 365, 181, 60], "900 K": [623, 425, 234, 82]}, "seebeck_coefficient_by_axis_microvolt_per_K": {"a": {"300 K": [528, 332, 155, 44], "600 K": [628, 431, 240, 83], "900 K": [683, 485, 290, 114]}, "c": {"300 K": [523, 327, 151, 38], "600 K": [621, 424, 233, 71], "900 K": [670, 472, 277, 96]}}, "conductivity_over_relaxation_time_1e18_per_ohm_m_s": {"300 K": [0.038, 0.38, 3.8, 33], "600 K": [0.037, 0.36, 3.6, 32], "900 K": [0.035, 0.35, 3.4, 31]}, "conductivity_over_relaxation_time_by_axis_1e18_per_ohm_m_s": {"a": {"300 K": [0.029, 0.29, 2.9, 27], "600 K": [0.029, 0.29, 2.8, 27], "900 K": [0.028, 0.28, 2.8, 26]}, "c": {"300 K": [0.056, 0.56, 5.4, 46], "600 K": [0.052, 0.52, 5.1, 44], "900 K": [0.049, 0.48, 4.8, 41]}}, "fermi_level_below_the_valence_band_top_eV": {"300 K": [-0.09, -0.03, 0.05, 0.25], "600 K": [-0.24, -0.12, 0.02, 0.24], "900 K": [-0.41, -0.23, -0.04, 0.23]}, "conductivity_mass_in_electron_masses": {"300 K": [0.74, 0.74, 0.75, 0.84], "600 K": [0.77, 0.77, 0.78, 0.87], "900 K": [0.81, 0.81, 0.82, 0.9]}, "seebeck_mass_in_electron_masses": {"300 K": [1.3, 1.3, 1.4, 1.4], "600 K": [1.4, 1.4, 1.4, 1.3], "900 K": [1.4, 1.4, 1.4, 1.3]}, "highest_power_factor_over_relaxation_time_1e10_W_per_m_K2_s": {"300 K": 9.3, "600 K": 26, "900 K": 40}, "doping_at_that_power_factor_per_cm3": {"300 K": 3e+20, "600 K": 4e+20, "900 K": 5e+20}, "seebeck_coefficient_at_that_power_factor_microvolt_per_K": {"300 K": 97, "600 K": 141, "900 K": 159}, "with_a_coefficient_of_at_least_100_microvolt_per_K": {"highest_power_factor_over_relaxation_time_1e10_W_per_m_K2_s": {"300 K": 9.3}, "doping_at_that_power_factor_per_cm3": {"300 K": 3e+20}, "seebeck_coefficient_at_that_power_factor_microvolt_per_K": {"300 K": 100}}, "gap_of_these_bands_eV": 3.98}, "ground_state": {"method": "r²SCAN", "program": "dft", "energy_above_hull_meV_per_atom": 0, "magnetic_order": "none"}, "notes_on_the_results": {"notes": ["The bands are r²SCAN's, corrected by a fit to HSE06's own levels at 57 k-points. Near the edges the fit misses a point that is left out of it by about 4 meV, on average.", "The bands have a gap of 3.98 eV, against a gap of 3.28 eV in r²SCAN with spin–orbit coupling.", "Within 0.3 eV of their top, the valence bands have maxima at H (2 valleys). Valleys with a barrier of under 15 meV between them count as one.", "The highest power factor is sought among the dopings of 10¹⁷ to 10²¹ per cm³ that give the coefficient the carriers' own sign, and leave the Fermi level within 0.5 eV of the gap. At 300 K its coefficient is under 100 μV/K in size, so the carriers' own conduction of heat would leave a poor thermoelectric."]}, "run_times": {"this_property": ["r²SCAN+SOC single point with band energies, 2 runs (7 atoms, 5×5×5 k-mesh): 10 s (bands at 40 k-points) and 11 s (bands at 76 k-points) on 16 vCPUs (AMD EPYC).", "r²SCAN+SOC single point with band energies, 2 runs (7 atoms, 5×5×5 k-mesh): 10 s (bands at 5 k-points) and 13 s (bands at 12 k-points) on 4 vCPUs (AMD EPYC).", "Gaussian-process model of a hybrid's correction to the bands, 3 runs: 1 s each on 4 vCPUs (Intel Xeon), summing to 3 s.", "HSE06+SOC single point with band energies, 2 runs (7 atoms, 4×4×4 k-mesh, light settings): 80 s (bands at 20 k-points) and 1.8 min (bands at 25 k-points) on 16 vCPUs (AMD EPYC).", "BoltzTraP2, band interpolation and Boltzmann transport (7 atoms, 6 bands, 97 irreducible k-points): 5 s on 4 vCPUs (Intel Xeon).", "BoltzTraP2, band interpolation and search for valleys (7 atoms, 6 bands, 97 irreducible k-points): 2 s on 4 vCPUs (Intel Xeon).", "Together these used 58 vCPU-minutes."]}}